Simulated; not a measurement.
{"formula": "LaMg4Zn2", "space_group": "P4_2/mnm", "property": "relaxed structure and formation energy", "method": {"name": "r²SCAN", "program": "dft", "known_error": "On alloys and other crystals with few anions or none in our tests, it missed measured formation enthalpies by 0.05 eV per atom and volumes by 1.5% on average. Its competing phases and elements may have used any of our builds. Put on one zero, their energies agreed within 0.13 meV per atom in nine of ten, but about one magnetic run in fifty ended in another state."}, "notes": ["A learned potential took the relaxation's first steps, and DFT finished it. No distortion of lower symmetry was looked for, except any that an order of spins or orbitals brings, so the crystal may be unstable against one.", "The hull is built from a list of measured and predicted phases of these elements, in the same method. Most of those were relaxed by a learned potential and then loosely by DFT, which in a few left the potential's cell as it was.", "The states at the Fermi level are averaged over about 0.1 eV.", "The formation energy is relative to double hcp La, hcp Mg and hcp Zn."], "caution": "Some of these results are doubtful; see the notes after them.", "structure": {"cell": {"a": 8.352, "c": 4.518}, "sites": [["La", "2a", 0, 0, 0], ["Mg", "8i", 0.1608, 0.5899, 0], ["Zn", "4f", 0.2864, 0.2864, 0]], "relaxed_in": "r²SCAN", "before_relaxation": {"source": "a calculated one from the Alexandria database", "space_group": "P4_2/mnm", "cell": {"a": 8.372, "c": 4.549}, "sites": [["La", "2a", 0, 0, 0], ["Mg", "8i", 0.1608, 0.5906, 0], ["Zn", "4f", 0.2852, 0.2852, 0]]}}, "values": {"formation_energy_eV_per_atom": -0.188, "energy_above_hull_meV_per_atom": 18, "cohesive_energy_eV_per_atom": 2.15, "band_gap_eV": 0.0, "states_at_fermi_level_per_eV_per_atom": 0.46, "unenhanced_sommerfeld_coefficient_mJ_per_K2_per_mol_of_atoms": 1.08, "density_g_per_cm3": 3.87, "volume_Å3_per_atom": 22.51, "magnetic_order": "none", "dimensions_of_bonding": 3, "is_polar": false, "nearest_neighbours_Å": {"Mg–Zn": 2.74, "La–Zn": 3.38}, "neighbours": {"La": "6 Zn (2 at 3.38 and 4 at 3.39 Å) and 12 Mg (4 at 3.68 and 8 at 3.70 Å)", "Mg": "3 Zn (1 at 2.74 and 2 at 2.83 Å), 6 Mg (1 at 2.94, 1 at 3.08 and 4 at 3.14 Å) and 3 La (1 at 3.68 and 2 at 3.70 Å)", "Zn": "6 Mg (2 at 2.74 and 4 at 2.83 Å) and 3 La (1 at 3.38 and 2 at 3.39 Å)"}, "lowest_mixture_of_other_formulas": [{"formula": "LaMg8Zn4", "space_group": "I4/mmm", "share_of_atoms": 0.384, "formation_energy_eV_per_atom": -0.171, "structure_is_from": "Alexandria"}, {"formula": "LaMgZn2", "space_group": "Fm-3m", "share_of_atoms": 0.335, "formation_energy_eV_per_atom": -0.341, "structure_is_from": "the Materials Project"}, {"formula": "La2Mg17", "space_group": "P6_3/mmc", "share_of_atoms": 0.281, "formation_energy_eV_per_atom": -0.093, "structure_is_from": "the Materials Project"}], "energy_above_that_mixture_meV_per_atom": 18}, "notes_on_the_results": {"notes": ["In a separate calculation of its elastic constants at 0 K, a strain lowered the structure's energy, so it came out mechanically unstable. These values are for it undistorted.", "Another structure of this formula, one from Alexandria in space group Cmmm, lies 15 meV per atom below the crystal. That structure has a formation energy of −0.203 eV per atom and 22.7 Å³ per atom, and is listed with 7 atoms in its primitive cell. On its own mesh of k-points, that structure's gap is zero in r²SCAN.", "No lower state came from starting with parallel or opposed spins."]}, "run_times": {"relaxation_and_ground_state": ["The learned potential PET-MAD, first guess at the structure, which DFT may not use (14 atoms): 9 s on 4 vCPUs (AMD EPYC).", "r²SCAN single point, 7 runs (14 atoms): from 17 s (128 k-points, light settings) to 46 s (108 k-points, spin-polarised, light settings) on 4 vCPUs (Intel Xeon), summing to 3.7 min.", "r²SCAN single point, 3 runs (spin-polarised, light settings): from 8 s (14 atoms, 108 k-points) to 28 s (28 atoms, 64 k-points) on 16 vCPUs (Intel Xeon), summing to 62 s.", "r²SCAN relaxation (14 atoms, 160 k-points, 6 steps): 7 s on 16 vCPUs (AMD EPYC).", "r²SCAN single point with band energies (14 atoms, 160 k-points, bands at 93 k-points): 12 s on 16 vCPUs (Intel Xeon).", "Together these used 37 vCPU-minutes."]}}